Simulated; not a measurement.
{"formula": "NaLi3Ru2O6", "space_group": "C2/m", "property": "orbital make-up of the electronic states", "method": {"name": "r²SCAN, with Löwdin's projections of the states", "program": "our DFT code", "known_error": "In our tests on 61 crystals, our DFT code and VASP agreed within 0.05 eV on a centre and 1 point on a share nine times in ten, but another choice of orbitals often changes a share by 10 to 60% of itself, and typically moves a centre by 0.1 eV, or by 0.3 for an early metal's d and 0.7 for a metal's p."}, "notes": ["Our DFT code projects the states on free atoms' orbitals, made orthogonal by Löwdin's method, and our own script averages over energy, so counts and shares are approximate.", "A shell's centre is the mean energy of the middle 80% of its filled states, over all its element's atoms, and its marks are the means around their 10% and 90% points. Its count includes its share of the bonds, so a formally empty shell has one too.", "What a shell has below the lowest energy that is counted, as in the 2s bands of N, O and F, is left out, so its count can be short.", "Energies are from the Fermi level, and states are counted down to −12 eV. A shell may have gaps between its marks, so its centre is a mean and needn't be a level. Weight in a distant band can pull a mark far out, and the centre too.", "Densities of states are of both spins, and are converged to about 5%, except beside narrow peaks and in dips. Those at the Fermi level are averaged over about 0.1 eV, so beside a steep edge they take in its tail.", "The rest of the states lies in shells that aren't named, such as most elements' outer s, or in no orbital, as between the atoms. Most metals' empty p shells aren't projected on, so their neighbours' counts and shares take in part of that weight.", "The remaining notes are on the crystal's structure and ground state.", "Without a U, r²SCAN can turn an insulating oxide or halide with moments into a metal.", "r²SCAN can give a metal moments that are too large, or that the real one lacks, and can choose the wrong order."], "caution": "The crystal's structure or ground state is in some doubt; see the notes after the results.", "structure": {"cell": {"a": 5.041, "b": 8.952, "c": 5.311, "beta": 109.18}, "sites": [["Na", "2a", 0, 0, 0], ["Li", "2d", 0, 0.5, 0.5], ["Li", "4g", 0, 0.3366, 0], ["Ru", "4h", 0, 0.1713, 0.5], ["O", "4i", 0.2366, 0, 0.7094], ["O", "8j", 0.2552, 0.1779, 0.2668]], "relaxed_in": "r²SCAN", "starting_structure": "a calculated one, made by putting other elements into a structure from the Materials Project or the Crystallography Open Database and relaxing it with the learned potential PET-OMat"}, "values": {"filled_shells": {"Ru 4d": {"electrons_per_atom": 5.9, "centre_eV": -4.11, "lower_mark_eV": -7.0, "upper_mark_eV": -0.7}, "O 2p": {"electrons_per_atom": 5.0, "centre_eV": -4.51, "lower_mark_eV": -6.7, "upper_mark_eV": -2.1}}, "states_at_the_fermi_level_per_eV_per_atom": 0.079, "mean_states_per_eV_per_atom_in_ranges_from_the_fermi_level": {"−1.5 to 0 eV": 0.29, "−0.3 to 0 eV": 0.11, "0 to 0.3 eV": 0.26, "0 to 1.5 eV": 0.22}, "shares_at_the_fermi_level_percent": {"Ru 4d": 73, "O 2p": 25, "the rest": 2}, "states_at_the_fermi_level_per_eV_per_atom_of_its_element": {"Ru 4d": 0.35, "O 2p": 0.039}}, "ground_state": {"method": "r²SCAN", "program": "our DFT code", "energy_above_hull_meV_per_atom": 17, "magnetic_order": "antiferromagnetic", "kind_of_order_is_decided_in_this_method": false}, "notes_on_the_results": {"notes": ["Within 1.5 eV of the Fermi level the density of states, per eV and atom and averaged over about 0.1 eV, is highest (0.47) at +0.80 eV. It stays above half of that from +0.12 to +0.93 eV. Within 1.5 eV of the Fermi level it is lowest (0.000) at the upper end of that range.", "The remaining notes are on the crystal's structure and ground state.", "The magnetic order is undecided, since the lowest states are too close to rank with confidence.", "The ground state leaves out spin–orbit coupling, which is strong on Ru, and can change or remove the moments, and with them the order and any gap."]}, "run_times": {"this_property": ["Our DFT code, r²SCAN single point with density of states (24 atoms, 256 k-points, 1,575-point k-mesh for the density of states, spin-polarised): 3.4 min on 16 vCPUs (Intel Xeon)."]}}